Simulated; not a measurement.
{"formula": "CoPt4", "space_group": "I4/mmm", "property": "optical response and colour of a metal", "method": {"name": "r²SCAN", "program": "dft", "known_error": "In our tests on 21 metals, its reflectance near 633 nm missed the measured one by 4 percentage points in the median, but by 19 to 28 in copper, TiN and AuAl₂, and in an earlier test by 38 in VN."}, "notes": ["The spectrum is that of independent particles, without local fields or spin–orbit coupling. The free electrons' damping isn't calculated, but taken as 0.1 eV. The transitions between bands are smeared by 0.1 eV, and their lifetimes, which would smooth peaks and dips, are left out.", "A reflectance is a flat surface's at normal incidence, and the colour is that of its mirror reflection in daylight. They and ε are means over polarisations. The film is free-standing and has that mean ε, and the sunlight is AM1.5G. The sphere is far smaller than the wavelength, and a value for a range is a mean over photon energy.", "These are the figures of the magnetic order that is given, and can change much with that order. The plasma energy and colour can be far off if the moments are false.", "The lowest plasmon is taken as the first energy at which ε₁ rises through zero with an ε₂ under 2, or under 5 if that zero is sharp.", "The remaining notes are on the crystal's structure and ground state.", "r²SCAN puts the magnetic metals Cr, Fe and Co too low in energy beside many of their compounds, so one that has been made can seem unstable, most of all where that element is among its competing phases.", "r²SCAN can give a metal moments that are too large, or that the real one lacks, and can choose the wrong order."], "values": {"unscreened_plasma_energy_of_free_electrons_eV": 7.07, "least_unscreened_plasma_energy_over_polarisations_eV": 5.48, "polarisation_of_plasmon_and_onset": "across c", "lowest_plasmon_eV": null, "interband_onset_eV": null, "reflectance_percent": {"450 nm": 66, "550 nm": 72, "633 nm": 74, "650 nm": 74}, "permittivity_at_633_nm": {"ε1": -20, "ε2": 25}, "interband_ε2": {"0.5 eV": 112, "0.75 eV": 72, "1 eV": 48, "1.25 eV": 39, "1.5 eV": 31, "2 eV": 23, "3 eV": 13, "5 eV": 5.5}, "plasmonic_quality_−ε1/ε2_at_633_nm": 0.79, "colour_CIELAB": {"L*": 88, "a*": 1, "b*": 4, "C*": 4}, "sunlight_absorbed_by_an_opaque_piece_percent": 24, "daylight_through_a_10_nm_film_percent": 18, "width_of_hyperbolic_range_eV": 0.0, "absorption_of_a_small_sphere_in_water_um2_per_um3": {"400 to 700 nm": 12, "700 to 1350 nm": 2.6}, "mean_interband_ε2_from_800_to_2500_nm": 55}, "structure": {"cell": {"a": 2.726, "c": 19.554}, "sites": [["Co", "2a", 0, 0, 0], ["Pt", "4e", 0, 0, 0.1976], ["Pt", "4e", 0, 0, 0.4086]], "relaxed_in": "r²SCAN", "starting_structure": "a calculated one from the Alexandria database"}, "ground_state": {"method": "r²SCAN", "program": "dft", "energy_above_hull_meV_per_atom": 31, "magnetic_order": "ferromagnetic"}, "notes_on_the_results": {"notes": ["The free electrons' plasma energy is 7.07 eV (7.7 across c and 5.5 along c). The plasmon is given for light polarised across c, where the crystal conducts best. That polarisation's ε₁ first rises through zero at 6.29 eV, but with an ε₂ of 3.8 that is too damped to count as a plasmon. With such a loss a zero counts only if its width is under a fifth of its energy, and this one's width is 3.29 eV. That polarisation has no plasmon up to 24 eV.", "For light polarised across c, the ε₂ of the transitions between bands is already over 1 at 0.3 eV, the lowest energy that is looked at, so no onset is given.", "At 633 nm, depending on the polarisation, it reflects 76% across c and 70% along c, a contrast of 6 points.", "The absorption of a small sphere of it in water has no strong, clear peak between 0.5 and 5 eV, but rises to 97 μm² per μm³ by 5 eV. The sphere's plasmon needs ε₁ near −3.5 and a small ε₂.", "From 6.30 eV to 6.45 eV, ε₁ is negative for one polarisation and positive for another. But to count as hyperbolic it has to be larger in size than ε₂ in both, and no such range is 0.05 eV wide. Within that stretch it comes nearest at 6.37 eV, where ε is 0.16 + 3.8i across c and −0.17 + 3.9i along c."]}, "run_times": {"this_property": ["r²SCAN single point with independent-particle optics (5 atoms, 1,600 k-points, 48 empty bands, spin-polarised): 20 min on 4 vCPUs (AMD EPYC)."]}}